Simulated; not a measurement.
{"formula": "Pb5Ge3O11", "space_group": "P3", "property": "the elastic constants, and the bulk, shear and Young's moduli", "method": {"name": "small strains, starting from the crystal as relaxed in vdW-DF2", "program": "VASP 6.6.1", "run_in": "vdW-DF2", "as_run": ["VASP strained the relaxed crystal, in vdW-DF2."], "in_general": "The cell is strained slightly along each independent direction, its atoms are relaxed, and the elastic constants are read from the stresses, in the ground state's own method and magnetic order. The moduli are Hill's means for a dense polycrystal at 0 K. They say how a perfect crystal gives at first, and nothing of when it yields or breaks. Our DFT code, VASP or ABINIT gives the forces and stresses, and our own scripts fit the constants to them. Outside our DFT code they also relax the atoms, and they correct VASP's stress for its cutoff."}, "notes": ["VASP strained the relaxed crystal, in vdW-DF2."], "values": {"bulk_modulus_in_GPa": 36, "shear_modulus_in_GPa": 20, "Young's_modulus_in_GPa": 52}, "structure": {"cell": {"a": 10.597, "c": 11.094}, "sites": [["Pb", "1a", 0, 0, 0], ["Pb", "1a", 0, 0, 0.3259], ["Pb", "1a", 0, 0, 0.649], ["Pb", "1b", "1/3", "2/3", 0.3283], ["Pb", "1b", "1/3", "2/3", 0.6655], ["Pb", "1b", "1/3", "2/3", 0.9899], ["Pb", "3d", 0.3926, 0.0613, 0.5117], ["Pb", "3d", 0.4044, 0.0745, 0.143], ["Pb", "3d", 0.4065, 0.3352, 0.8457], ["Ge", "3d", 0.0544, 0.7123, 0.172], ["Ge", "3d", 0.0492, 0.3246, 0.8313], ["Ge", "3d", 0.0577, 0.7048, 0.4748], ["O", "3d", 0.0222, 0.6174, 0.3212], ["O", "3d", 0.083, 0.8411, 0.8653], ["O", "3d", 0.1509, 0.5216, 0.8284], ["O", "3d", 0.1799, 0.4308, 0.1576], ["O", "3d", 0.1764, 0.161, 0.4865], ["O", "3d", 0.1907, 0.1475, 0.1647], ["O", "3d", 0.1982, 0.4551, 0.4828], ["O", "3d", 0.2892, 0.0489, 0.6944], ["O", "3d", 0.3593, 0.0965, 0.9424], ["O", "3d", 0.4333, 0.4166, 0.0627], ["O", "3d", 0.4396, 0.4211, 0.5835]], "relaxed_in": "vdW-DF2", "starting_structure": "a measured one from the Crystallography Open Database"}, "notes_on_the_results": {"notes": ["Elastic constants in GPa (atoms relaxed under strains of about 1%, x along a and y in the plane of a and b): C₁₁ = 65.1, C₁₂ = 25.8, C₁₃ = 16.1, C₃₃ = 75.5, C₄₄ = 17.8, C₁₄ = 0.1, C₁₅ = −1.2.", "A polycrystal, by Hill's mean: bulk modulus 35.7 GPa, shear modulus 20.5 GPa, Young's modulus 51.6 GPa, Poisson's ratio 0.26."]}, "run_times": {"this_calculation": ["The learned potential PET-OMat, finite-difference Hessian to precondition DFT's relaxation, 5 runs (57 atoms): 22 to 74 s each on 4 vCPUs, summing to 5.2 min.", "VASP, vdW-DF2 relaxation in a fixed cell for the elastic constants, 5 runs (57 atoms, 18 k-points): from 28 min (3 steps) to 4.0 h (12 steps) on 32 vCPUs, summing to 15 h.", "Together these used 476 vCPU-hours."]}}